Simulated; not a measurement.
{"formula": "Tl2PdI2Br4", "space_group": "C2/m", "property": "effective masses", "method": {"name": "r²SCAN+rVV10 without spin–orbit coupling or phonons, as the bare bands' conductivity masses, averaged over each edge's carriers at 300 K", "program": "The DFT code and BoltzTraP2 26.3.1", "known_error": "Without spin–orbit coupling, masses in compounds of Tl, Pb, Bi, Po or At can be far off, and in our tests on two lead chalcogenides were about four times the measured ones or more."}, "notes": ["A carrier's mass is the harmonic mean over directions.", "The distance to the next band is the least at one k-point, among the states within 0.1 eV of the edge.", "Spin–orbit coupling on its heavy atoms can change the masses markedly.", "Coordinates of k are in the reciprocal axes of the conventional cell.", "The remaining notes are on the crystal's structure and ground state.", "With spin–orbit coupling a gap in r²SCAN+rVV10 is usually too narrow, so it needn't be nearer the real one than the gap without."], "caution": "Some of these results are doubtful; see the notes after them.", "values": {"electron_mass_mₑ": 0.48, "electron_masses_by_direction_mₑ": {"normal to the bc plane": 0.23, "along b": 0.95, "along c": 1.4}, "electron_density_of_states_mass_mₑ": 0.64, "effective_density_of_conduction_states_at_300_K_per_cm3": 1.3e+19, "conduction_bottom_at": "zone-boundary point k = (1, 0, 0)", "distance_to_the_next_conduction_band_eV": 0.65, "hole_mass_mₑ": 1.3, "hole_masses_by_direction_mₑ": {"at 11° from the normal to the ab plane": 0.99, "along b": 1.3, "at 11° from a": 2.0}, "hole_density_of_states_mass_mₑ": 1.9, "effective_density_of_valence_states_at_300_K_per_cm3": 6.8e+19, "valence_top_at": "near k = (0.3, 0, −0.13)", "distance_to_the_next_valence_band_eV": 0.04}, "structure": {"cell": {"a": 11.814, "b": 7.35, "c": 8.264, "beta": 128.81}, "sites": [["Tl", "4i", 0.2508, 0, 0.7344], ["Pd", "2a", 0, 0, 0], ["I", "4i", 0.2843, 0, 0.3332], ["Br", "8j", 0.0422, 0.2393, 0.8297]], "relaxed_in": "r²SCAN+rVV10", "starting_structure": "a calculated one from the Alexandria database"}, "ground_state": {"method": "r²SCAN+rVV10", "program": "dft", "energy_above_hull_meV_per_atom": 9, "magnetic_order": "none"}, "notes_on_the_results": {"notes": ["HSE06 puts the valence top at Γ, so the holes' masses may differ from these.", "With spin–orbit coupling the valence top is at Γ, so the holes' masses may differ from these.", "The remaining notes are on the crystal's structure and ground state.", "In r²SCAN+rVV10, a gap as narrow as this crystal's is often half the real one, or less."]}, "run_times": {"this_property": ["r²SCAN+rVV10 single point with band energies, 6 runs (9 atoms, 96 k-points): from 9 s (bands at 55 k-points) to 31 s (bands at 320 k-points) on 16 vCPUs (Intel Xeon), summing to 2.1 min.", "r²SCAN+rVV10 single point with band energies (9 atoms, 96 k-points, bands at 1 k-point): 17 s on 4 vCPUs (Intel Xeon).", "BoltzTraP2, band interpolation and Boltzmann transport (9 atoms, 5 bands, 778 irreducible k-points): 24 s on 4 vCPUs (AMD EPYC).", "Together these used 37 vCPU-minutes."]}}